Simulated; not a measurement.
{"formula": "Ca2Pd4GeSb3", "space_group": "P-4m2", "property": "relaxed structure and formation energy", "method": {"name": "r²SCAN", "program": "dft", "known_error": "On compounds other than oxides and halides in our tests, it missed measured formation enthalpies by 0.06 eV per atom and volumes by 1.6% on average. Its competing phases and elements may have used any of our builds. Put on one zero, their energies agreed within 0.13 meV per atom in nine of ten, but about one magnetic run in fifty ended in another state."}, "notes": ["A learned potential took the relaxation's first steps, and DFT finished it. No distortion of lower symmetry was looked for, except any that an order of spins or orbitals brings, so the crystal may be unstable against one.", "The values with spin–orbit coupling rest on a further run, with no atom moved. All the others leave it out.", "The hull is built from a list of measured and predicted phases of these elements, in the same method. Most of those were relaxed by a learned potential and then loosely by DFT, which in a few left the potential's cell as it was.", "In our tests the cohesive energies of 22 transition metals missed by 0.4 eV per atom on average, and a compound carries its elements' errors in proportion.", "The states at the Fermi level are averaged over about 0.1 eV.", "A label such as Pd1 counts that element's sites, in the structure's order.", "Our list of phases has no other structure of this formula, so none was compared."], "values": {"formation_energy_eV_per_atom": -0.735, "energy_above_hull_meV_per_atom": 45, "cohesive_energy_eV_per_atom": 3.94, "band_gap_eV": 0.0, "states_at_fermi_level_per_eV_per_atom": 0.5, "unenhanced_sommerfeld_coefficient_mJ_per_K2_per_mol_of_atoms": 1.18, "density_g_per_cm3": 7.24, "volume_Å3_per_atom": 21.63, "magnetic_order": "none", "formation_energy_with_spin_orbit_eV_per_atom": -0.73, "band_gap_with_spin_orbit_eV": 0.0, "states_at_fermi_level_with_spin_orbit_per_eV_per_atom": 0.5, "dimensions_of_bonding": 3, "is_polar": false, "nearest_neighbours_Å": {"Pd–Sb": 2.59, "Pd–Ge": 2.62, "Ca–Sb": 3.38}, "neighbours": {"Ca": "6 Sb (4 at 3.38 and 2 at 3.54 Å), 8 Pd (4 at 3.44 and 4 at 3.48 Å) and 2 Ge at 3.54 Å [1 more Sb at 4.14 Å]", "Pd1 and Pd2": "4 Sb at 2.67 Å, 4 Pd at 3.16 Å and 4 Ca at 3.48 Å", "Pd3": "3 Sb (1 at 2.59 and 2 at 2.62 Å), 2 Ge at 2.62 Å and 4 Ca at 3.44 Å", "Ge": "4 Pd at 2.62 Å, 4 Sb at 3.16 Å and 4 Ca at 3.54 Å [distorted cuboctahedron]", "Sb1": "4 Pd at 2.62 Å, 4 Ge at 3.16 Å and 4 Ca at 3.54 Å [distorted cuboctahedron]", "Sb2": "5 Pd (1 at 2.59 and 4 at 2.67 Å) and 4 Ca at 3.38 Å"}, "lowest_mixture_of_other_formulas": [{"formula": "CaPdSb", "space_group": "Pnma", "share_of_atoms": 0.54, "formation_energy_eV_per_atom": -1.014, "structure_is_from": "the Materials Project"}, {"formula": "CaPd6Ge4", "space_group": "P-6m2", "share_of_atoms": 0.22, "formation_energy_eV_per_atom": -0.633, "structure_is_from": "Alexandria"}, {"formula": "PdSb2", "space_group": "Pa-3", "share_of_atoms": 0.18, "formation_energy_eV_per_atom": -0.344, "structure_is_from": "the Materials Project"}, {"formula": "Pd2Ge", "space_group": "P-62m", "share_of_atoms": 0.06, "formation_energy_eV_per_atom": -0.522, "structure_is_from": "the Materials Project"}], "energy_above_that_mixture_meV_per_atom": 45}, "structure": {"cell": {"a": 4.463, "c": 10.861}, "sites": [["Ca", "2g", 0, 0.5, 0.2464], ["Pd", "1a", 0, 0, 0], ["Pd", "1b", 0.5, 0.5, 0], ["Pd", "2g", 0, 0.5, 0.627], ["Ge", "1c", 0.5, 0.5, 0.5], ["Sb", "1d", 0, 0, 0.5], ["Sb", "2g", 0, 0.5, 0.8653]], "relaxed_in": "r²SCAN", "before_relaxation": {"source": "a calculated one from the Alexandria database", "space_group": "P-4m2", "cell": {"a": 4.511, "c": 10.863}, "sites": [["Ca", "2g", 0, 0.5, 0.2444], ["Pd", "1a", 0, 0, 0], ["Pd", "1b", 0.5, 0.5, 0], ["Pd", "2g", 0, 0.5, 0.6273], ["Ge", "1c", 0.5, 0.5, 0.5], ["Sb", "1d", 0, 0, 0.5], ["Sb", "2g", 0, 0.5, 0.8661]]}}, "notes_on_the_results": {"notes": ["The formation energy is relative to fcc Ca, fcc Pd (ferromagnetic in r²SCAN, unlike the real metal; the moments lower that metal by about 10 meV per Pd atom), diamond Ge and rhombohedral Sb.", "No lower state came from starting with parallel or opposed spins."]}, "run_times": {"relaxation_and_ground_state": ["The learned potential PET-MAD, first guess at the structure, which DFT may not use (10 atoms): 14 s on 4 vCPUs (AMD EPYC).", "r²SCAN single point, 8 runs: from 16 s (10 atoms, 144 k-points, light settings) to 55 s (20 atoms, 72 k-points, spin-polarised, light settings) on 4 vCPUs (AMD EPYC), summing to 3.9 min.", "r²SCAN single point, 2 runs (20 atoms, 72 k-points, spin-polarised, light settings): 23 to 28 s each on 16 vCPUs (AMD EPYC).", "r²SCAN relaxation (10 atoms, 196 k-points, 4 steps): 12 s on 16 vCPUs (AMD EPYC).", "r²SCAN single point with band energies (10 atoms, 196 k-points, bands at 121 k-points): 15 s on 16 vCPUs (AMD EPYC).", "r²SCAN single point with density of states (10 atoms, 147 k-points, 1,176-point k-mesh for the density of states): 15 s on 16 vCPUs (AMD EPYC).", "r²SCAN+SOC single point with density of states (10 atoms, 147 k-points, 1,176-point k-mesh for the density of states): 62 s on 16 vCPUs (AMD EPYC).", "Together these used 58 vCPU-minutes."]}}